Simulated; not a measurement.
{"formula": "CuPS3", "space_group": "P4_2/mnm", "property": "surface energy and band edges", "of": {"face": "(2 0 1)", "termination": "S, with S (out of PS) at 0.55 Å, S at 0.86 Å, half a plane of Cu at 0.99 Å, S at 1.31 Å, P (out of PS) at 1.40 Å, PS at 1.88 Å and S at 2.16 Å beneath it as cut"}, "method": {"name": "r²SCAN on a slab", "program": "dft"}, "notes": ["The cut isn't flat, but goes round some atoms.", "The cut breaks 5.0 Cu–S (2.28 Å) bonds per nm², for the two new faces together.", "The slab is bare and stoichiometric. A learned potential (PET-OMat) chose its cut and starting positions, from which r²SCAN relaxed it, with its middle held.", "The remaining notes are on the crystal's structure and ground state.", "r²SCAN puts Cu's and Ag's filled d levels too high, so such a compound's gap is typically 0.6 to 1.1 eV too narrow, and can close."], "caution": "Some of these results are doubtful; see the notes after them.", "structure": {"cell": {"a": 5.318, "c": 14.903}, "sites": [["Cu", "4d", 0, 0.5, 0.25], ["P", "4e", 0, 0, 0.0957], ["S", "4f", 0.2089, 0.2089, 0], ["S", "8j", 0.2671, 0.2671, 0.3366]], "relaxed_in": "r²SCAN", "starting_structure": "a calculated one from the Materials Project", "slab": {"atoms": 80, "thickness_A": 10.5, "surface_cell": {"a": 5.32, "b": 30.28, "gamma": 90.0}}}, "values": {"surface_energy_J_per_m2": null, "ionisation_energy_eV": null, "electron_affinity_eV": null}, "ground_state": {"method": "r²SCAN", "program": "dft", "energy_above_hull_meV_per_atom": 0, "magnetic_order": "none"}, "notes_on_the_results": {"notes": ["More than 3.5 Å below the face, neighbouring atoms move 0.6 Å against each other as the slab relaxes, so it may no longer be a piece of this crystal. So its figures are unreliable, and none is given as a value."], "on_the_method": {"known_error": "None applies, since it gives no value."}}, "run_times": {"this_property": ["The learned potential PET-OMat, first guess at the structure, which DFT may not use (20 atoms): 9 s on 4 vCPUs (AMD EPYC).", "The learned potential PET-OMat, screening and relaxations of candidate slabs, 3 runs (at most 128 atoms): from 59 s (1 face) to 6.1 min (12 faces) on 16 vCPUs (Intel Xeon), summing to 8.7 min.", "r²SCAN relaxation in a fixed cell, 5 runs (cell with vacuum): from 39 s (40 atoms, 8 k-points, 6 steps) to 72 s (80 atoms, 4 k-points, 5 steps) on 16 vCPUs (AMD EPYC), summing to 4.9 min.", "r²SCAN single point, 5 runs (cell with vacuum): from 17 s (60 atoms, 3 k-points) to 54 s (80 atoms, 4 k-points) on 16 vCPUs (AMD EPYC), summing to 3.0 min.", "r²SCAN single point, 5 runs: from 18 s (20 atoms, 40 k-points) to 64 s (40 atoms, 8 k-points, cell with vacuum) on 4 vCPUs (AMD EPYC), summing to 2.4 min.", "r²SCAN single point with band energies, 2 runs (8 k-points, bands at 18 k-points, cell with vacuum): 78 s (60 atoms) and 86 s (80 atoms) on 16 vCPUs (AMD EPYC).", "r²SCAN single point with band energies, 2 runs (20 atoms, bands at 1 k-point): 9 s (16 k-points) and 12 s (36 k-points) on 4 vCPUs (AMD EPYC).", "HSE06 single point with band energies (20 atoms, 36 k-points, bands at 4 k-points): 31 s on 16 vCPUs (AMD EPYC).", "HSE06 single point, 2 runs (3 k-points, cell with vacuum): 4.8 min (40 atoms) and 40 min (60 atoms) on 16 vCPUs (AMD EPYC).", "Together these used 17 vCPU-hours.", "These runs were for 3 cuts of its faces together."]}}